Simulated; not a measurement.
{"formula": "ScIr4CuGa2", "space_group": "P4/mmm", "property": "orbital make-up of the electronic states", "method": {"name": "r²SCAN, with Löwdin's projections of the states", "program": "our DFT code", "known_error": "In our tests on 61 crystals, our DFT code and VASP agreed within 0.05 eV on a centre and 1 point on a share nine times in ten, but another choice of orbitals often changes a share by 10 to 60% of itself, and typically moves a centre by 0.1 eV, or by 0.3 for an early metal's d and 0.7 for a metal's p."}, "notes": ["Our DFT code projects the states on free atoms' orbitals, made orthogonal by Löwdin's method, and our own script averages over energy, so counts and shares are approximate.", "A shell's centre is the mean energy of the middle 80% of its filled states, over all its element's atoms, and its marks are the means around their 10% and 90% points. Its count includes its share of the bonds, so a formally empty shell has one too.", "Energies are from the Fermi level, and states are counted down to −12 eV, or −17 for Sc 3d, Ga 4s and Ga 4p. A shell may have gaps between its marks, so its centre is a mean and needn't be a level. Weight in a distant band can pull a mark far out, and the centre too.", "Densities of states are of both spins, and are converged to about 5%, except beside narrow peaks and in dips. Those at the Fermi level are averaged over about 0.1 eV, so beside a steep edge they take in its tail.", "The rest of the states lies in shells that aren't named, such as most elements' outer s, or in no orbital, as between the atoms. Most metals' empty p shells aren't projected on, so their neighbours' counts and shares take in part of that weight.", "The d shell of Sc is wide enough to take in part of the neighbours' states, so its weight in the filled states and at the Fermi level can be too high.", "These states are calculated without spin–orbit coupling, which would split Ir 5d."], "values": {"filled_shells": {"Sc 3d": {"electrons_per_atom": 1.9, "centre_eV": -3.09, "lower_mark_eV": -6.3, "upper_mark_eV": -1.0}, "Ir 5d": {"electrons_per_atom": 8.1, "centre_eV": -2.85, "lower_mark_eV": -5.2, "upper_mark_eV": -0.8}, "Cu 3d": {"electrons_per_atom": 9.7, "centre_eV": -2.7, "lower_mark_eV": -4.5, "upper_mark_eV": -1.0}, "Ga 4s": {"electrons_per_atom": 1.1, "centre_eV": -7.7, "lower_mark_eV": -9.6, "upper_mark_eV": -2.4}, "Ga 4p": {"electrons_per_atom": 2.4, "centre_eV": -4.29, "lower_mark_eV": -6.9, "upper_mark_eV": -1.3}}, "states_at_the_fermi_level_per_eV_per_atom": 0.3, "mean_states_per_eV_per_atom_in_ranges_from_the_fermi_level": {"−1.5 to 0 eV": 0.8, "−0.3 to 0 eV": 0.49, "0 to 0.3 eV": 0.25, "0 to 1.5 eV": 0.29}, "shares_at_the_fermi_level_percent": {"Ir 5d": 67, "Cu 3d": 15, "Ga 4p": 6, "Sc 3d": 4, "Ga 4s": 1, "the rest": 7}, "states_at_the_fermi_level_per_eV_per_atom_of_its_element": {"Sc 3d": 0.097, "Ir 5d": 0.4, "Cu 3d": 0.35, "Ga 4s": 0.008, "Ga 4p": 0.076}}, "structure": {"cell": {"a": 4.298, "c": 6.115}, "sites": [["Sc", "1a", 0, 0, 0], ["Ir", "4i", 0, 0.5, 0.2628], ["Cu", "1d", 0.5, 0.5, 0.5], ["Ga", "1b", 0, 0, 0.5], ["Ga", "1c", 0.5, 0.5, 0]], "relaxed_in": "r²SCAN", "starting_structure": "a calculated one from the Open Quantum Materials Database"}, "ground_state": {"method": "r²SCAN", "program": "our DFT code", "energy_above_hull_meV_per_atom": 25, "magnetic_order": "none"}, "notes_on_the_results": {"notes": ["Within 1.5 eV of the Fermi level the density of states, per eV and atom and averaged over about 0.1 eV, is highest (1.14) at the lower end of that range. Within 1.5 eV of the Fermi level it is lowest (0.16) at +0.75 eV."]}, "run_times": {"this_property": ["Our DFT code, r²SCAN single point with density of states (8 atoms, 384 k-points, 2,475-point k-mesh for the density of states): 42 s on 4 vCPUs (AMD EPYC)."]}}